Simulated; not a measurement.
{"formula": "TiVFe4", "space_group": "F-43m", "property": "magnetic ground state among collinear orders", "method": {"name": "r²SCAN", "program": "dft", "known_error": "On metals of V to Ni other than oxides and halides in our tests, it told rightly whether a magnet has a net moment or is an antiferromagnet in 82 of 96, made strong magnets' net moments 14% too large on average, and gave moments to 13 of 22 that have no magnetic order. Its competing phases and elements may have used any of our builds. Put on one zero, their energies agreed within 0.13 meV per atom in nine of ten, but about one magnetic run in fifty ended in another state."}, "notes": ["The moments are spins alone, and a site's is that within a sphere whose radius is about 0.4 of its atom's shortest bond.", "Moments that are too large can reverse the polarisation's sign, as they do in iron.", "r²SCAN puts the magnetic metals Cr, Fe and Co too low in energy beside many of their compounds, so one that has been made can seem unstable, most of all where that element is among its competing phases.", "In our tests r²SCAN made most magnetic metals' net moments too large, a few by over half. A weak moment can be several times too large, and even a large one may not be real."], "caution": "Some of these results are doubtful; see the notes after them.", "values": {"magnetic_order": "ferrimagnetic", "kind_of_order_is_decided_in_this_method": true, "net_moment_μB_per_formula_unit": 5.58, "magnetisation_T": 0.84, "site_moments_μB": {"Ti": -0.97, "V": -2.16, "Fe": 2.42}, "spin_polarisation_at_fermi_level_percent": -38, "list_of_orders": [{"order": "the ground state's order (spins opposed in none of the Fe–Fe pairs at 2.39 Å and all of the Fe–V pairs at 2.81 Å)", "energy_meV_per_magnetic_atom": 0}, {"order": "spins opposed in 1/4 of the Fe–Fe pairs at 2.39 Å and 3/4 of the Fe–V pairs at 2.81 Å (0.3 μB on Ti and 1.7 μB on V)", "energy_meV_per_magnetic_atom": 132}, {"order": "spins opposed in 1/3 of the Fe–Fe pairs at 2.39 Å and 2/3 of the Fe–V pairs at 2.81 Å (no moment on Ti and 1.7 μB on V)", "energy_meV_per_magnetic_atom": 164}]}, "structure": {"cell": {"a": 6.774}, "sites": [["Ti", "4a", 0, 0, 0], ["V", "4c", 0.25, 0.25, 0.25], ["Fe", "16e", 0.6248, 0.6248, 0.6248]], "relaxed_in": "r²SCAN", "starting_structure": "a calculated one from the Alexandria database"}, "ground_state": {"method": "r²SCAN", "program": "dft", "energy_above_hull_meV_per_atom": 91}, "notes_on_the_results": {"notes": ["By their coarse meshes of k-points, the list's energies can be several meV off.", "The polarisation is averaged over about 0.1 eV, and is negative since it favours the minority spin.", "Spins are parallel out to 2.39 Å, and opposed in all of the Fe–V pairs at 2.81 Å.", "This is the lowest state found from 15 collinear starts. The list's distances and energies, per V or Fe atom, are from rougher runs with fewer k-points, on the structure relaxed from parallel spins. Some spins of a parallel start turned over by themselves, so there is no relaxed parallel state to compare with. The list leaves out further states, from +187 up."]}}